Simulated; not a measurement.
{"formula": "LaZrP2", "space_group": "R-3m", "property": "orbital make-up of the electronic states", "method": {"name": "r²SCAN, with Löwdin's projections of the states", "program": "our DFT code", "known_error": "In our tests on 61 crystals, our DFT code and VASP agreed within 0.05 eV on a centre and 1 point on a share nine times in ten, but another choice of orbitals often changes a share by 10 to 60% of itself, and typically moves a centre by 0.1 eV, or by 0.3 for an early metal's d and 0.7 for a metal's p."}, "notes": ["Our DFT code projects the states on free atoms' orbitals, made orthogonal by Löwdin's method, and our own script averages over energy, so counts and shares are approximate.", "A shell's centre is the mean energy of the middle 80% of its filled states, over all its element's atoms, and its marks are the means around their 10% and 90% points. Its count includes its share of the bonds, so a formally empty shell has one too.", "Energies are from the Fermi level, and states are counted down to −12 eV, or −17 for La 5d, Zr 4d and P 3p. A shell may have gaps between its marks, so its centre is a mean and needn't be a level. Weight in a distant band can pull a mark far out, and the centre too.", "Densities of states are of both spins, and are converged to about 5%, except beside narrow peaks and in dips. Those at the Fermi level are averaged over about 0.1 eV, so beside a steep edge they take in its tail.", "The rest of the states lies in shells that aren't named, such as most elements' outer s, or in no orbital, as between the atoms. Most metals' empty p shells aren't projected on, so their neighbours' counts and shares take in part of that weight.", "The d shell of La is wide enough to take in part of the neighbours' states, so its weight in the filled states and at the Fermi level can be too high.", "The f shell of La is empty in the free atom, so its count is mixed in from other states, and its weight in the filled states and at the Fermi level depends much on the projection."], "structure": {"cell": {"a": 3.953, "c": 19.936}, "sites": [["La", "3a", 0, 0, 0], ["Zr", "3b", 0, 0, 0.5], ["P", "6c", 0, 0, 0.2395]], "relaxed_in": "r²SCAN", "starting_structure": "a calculated one from the Alexandria database"}, "values": {"filled_shells": {"La 5d": {"electrons_per_atom": 2.1, "centre_eV": null, "lower_mark_eV": null, "upper_mark_eV": -0.9}, "La 4f": {"electrons_per_atom": 0.2, "centre_eV": -2.04, "lower_mark_eV": -5.5, "upper_mark_eV": -0.2}, "Zr 4d": {"electrons_per_atom": 2.8, "centre_eV": null, "lower_mark_eV": null, "upper_mark_eV": -0.7}, "P 3p": {"electrons_per_atom": 3.8, "centre_eV": -3.12, "lower_mark_eV": -4.5, "upper_mark_eV": -1.8}}, "states_at_the_fermi_level_per_eV_per_atom": 0.4, "mean_states_per_eV_per_atom_in_ranges_from_the_fermi_level": {"−1.5 to 0 eV": 0.2, "−0.3 to 0 eV": 0.35, "0 to 0.3 eV": 0.42, "0 to 1.5 eV": 0.52}, "shares_at_the_fermi_level_percent": {"Zr 4d": 49, "La 5d": 23, "P 3p": 14, "La 4f": 7, "the rest": 6}, "states_at_the_fermi_level_per_eV_per_atom_of_its_element": {"La 5d": 0.37, "La 4f": 0.12, "Zr 4d": 0.78, "P 3p": 0.11}}, "ground_state": {"method": "r²SCAN", "program": "our DFT code", "energy_above_hull_meV_per_atom": 32, "magnetic_order": "none"}, "notes_on_the_results": {"notes": ["Part of La 5d lies far down, among the s bands, which pull its lower mark down to −9.4 eV, and can pull its centre too, which comes out at −3.36 eV, so neither is given as a value.", "Part of Zr 4d lies far down, among the s bands, which pull its lower mark down to −7.7 eV, and can pull its centre too, which comes out at −3.13 eV, so neither is given as a value.", "Within 1.5 eV of the Fermi level the density of states, per eV and atom and averaged over about 0.1 eV, is highest (0.91) at the upper end of that range. Within 1.5 eV of the Fermi level it is lowest (0.12) at −1.15 eV."]}, "run_times": {"this_property": ["Our DFT code, r²SCAN single point with density of states (4 atoms, 11×11×11 k-mesh, 19×19×19 k-mesh for the density of states): 14 s on 16 vCPUs (AMD EPYC)."]}}